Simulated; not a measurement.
{"formula": "Li3RuO4", "space_group": "P2/c", "property": "Mössbauer parameters", "of": {"nucleus": "99Ru"}, "method": {"name": "r²SCAN", "program": "dft", "known_error": "In our tests its isomer shifts missed 11 measured ones by 0.06 mm/s on average, of a range of 1.9."}, "notes": ["The parameters are for atoms at rest. Velocities are for the γ ray of 89.4 keV. The coupling is eQVzz, for the excited level's tabulated quadrupole moment Q of +231 mb (Stone, IAEA, INDC(NDS)-0833, 2021).", "The hyperfine field rests on the calculated magnetic order, leaves out its orbital and dipolar parts, which can be as large, and isn't given as a value. In our tests on two oxides, with parallel spins, it was 0.9 and 2.9 times the measured one.", "The isomer shift is against Ru metal, from the density at the nucleus by a straight line that is fitted to the measured shifts of 11 sites. Four of those are complex ions, which we calculated in salts of our own choice. We haven't compared this nucleus's calculated couplings with measured ones.", "The gradients are those of the magnetic state, whose order, uneven filling of the orbitals or slight distortion can give a site a gradient or an asymmetry that the structure's symmetry forbids.", "The gradient at Ru depends on how its open d shell is filled, which spin–orbit coupling, left out here, can change. In our tests on four salts of Fe with nearly degenerate d orbitals, the splittings were mostly 1.6 to 3 times too large.", "The remaining notes are on the crystal's structure and ground state.", "r²SCAN can choose the wrong magnetic order, or give one to a crystal that really has none."], "caution": "The crystal's structure or ground state is in some doubt; see the notes after the results.", "values": {"sites": {"Ru": {"isomer_shift_mm_per_s": 0.06, "quadrupole_coupling_mm_per_s": 0.1, "Vzz_1e21_V_per_m2": 1.35, "asymmetry": 0.45, "Vzz_axis": "at 71° to its shortest bond (to O)", "contact_hyperfine_field_T": null}}}, "structure": {"cell": {"a": 5.085, "b": 5.857, "c": 5.077, "beta": 110.24}, "sites": [["Li", "2e", 0, 0.1051, 0.25], ["Li", "2e", 0, 0.6345, 0.25], ["Li", "2f", 0.5, 0.879, 0.25], ["Ru", "2f", 0.5, 0.3553, 0.25], ["O", "4g", 0.2574, 0.1377, 0.0198], ["O", "4g", 0.2748, 0.3893, 0.4939]], "relaxed_in": "r²SCAN", "starting_structure": "a measured one from the Crystallography Open Database"}, "ground_state": {"method": "r²SCAN", "program": "dft", "energy_above_hull_meV_per_atom": 0, "magnetic_order": "antiferromagnetic"}, "notes_on_the_results": {"notes": ["At Ru the calculation gives a contact hyperfine field of size 53.9 T.", "By Löwdin's projections, Ru's d orbitals hold 6.03 electrons, and dxy + dx²−y² − (dxz + dyz)/2 − dz² is +0.01, with z along the axis of Vzz. These counts move charge from anions to cations, so they compare only between sites with like neighbours, and to about 0.03 electron. A positive imbalance makes Vzz more positive, but uneven p orbitals, which aren't counted, often outweigh it.", "The remaining notes are on the crystal's structure and ground state.", "Without a U, the gap in r²SCAN of a compound with moments on an open d shell can be several times too narrow.", "The ground state leaves out spin–orbit coupling, which is strong on Ru, and can change or remove the moments, and with them the order and any gap."]}, "run_times": {"this_property": ["r²SCAN single point with electric field gradients (32 atoms, 144 k-points, spin-polarised): 21 s on 16 vCPUs (AMD EPYC).", "r²SCAN single point (32 atoms, 144 k-points, spin-polarised): 31 s on 16 vCPUs (AMD EPYC).", "Together these used 14 vCPU-minutes."]}}